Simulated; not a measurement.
{"formula": "Pt5Al", "space_group": "C2/m", "property": "relaxed structure and formation energy", "method": {"name": "r²SCAN", "program": "our DFT code", "known_error": "On alloys and other crystals with few anions or none in our tests, it missed measured formation enthalpies by 0.05 eV per atom and volumes by 1.5% on average. Its competing phases and elements may have used any of our builds. Put on one zero, their energies agreed within 0.13 meV per atom in nine of ten, but about one magnetic run in fifty ended in another state."}, "notes": ["A learned potential took the relaxation's first steps, and DFT finished it. No distortion of lower symmetry was looked for, except any that an order of spins or orbitals brings, so the crystal may be unstable against one.", "The values with spin–orbit coupling rest on a further run, with no atom moved. All the others leave it out. In our tests on six compounds, our DFT code and VASP differed by 0.01 eV per atom on average in the coupling's effect on the formation energy.", "The hull is built from a list of measured and predicted phases of these elements, in the same method. Most of those were relaxed by a learned potential and then loosely by DFT, which in a few left the potential's cell as it was.", "In our tests the cohesive energies of 22 transition metals missed by 0.4 eV per atom on average, and a compound carries its elements' errors in proportion.", "The states at the Fermi level are averaged over about 0.1 eV.", "A label such as Pt1 counts that element's sites, in the structure's order.", "The formation energy is relative to fcc Pt and fcc Al."], "structure": {"cell": {"a": 11.873, "b": 2.822, "c": 5.549, "beta": 104.67}, "sites": [["Pt", "2a", 0, 0, 0], ["Pt", "4i", 0.3357, 0, 0.6672], ["Pt", "4i", 0.3438, 0, 0.1821], ["Al", "2c", 0, 0, 0.5]], "relaxed_in": "r²SCAN", "before_relaxation": {"source": "a calculated one from the Alexandria database", "space_group": "C2/m", "cell": {"a": 11.974, "b": 2.831, "c": 5.611, "beta": 104.62}, "sites": [["Pt", "2a", 0, 0, 0], ["Pt", "4i", 0.3361, 0, 0.6665], ["Pt", "4i", 0.3432, 0, 0.1812], ["Al", "2c", 0, 0, 0.5]]}}, "values": {"formation_energy_eV_per_atom": -0.457, "energy_above_hull_meV_per_atom": 42, "cohesive_energy_eV_per_atom": 5.79, "band_gap_eV": 0.0, "states_at_fermi_level_per_eV_per_atom": 0.82, "unenhanced_sommerfeld_coefficient_mJ_per_K2_per_mol_of_atoms": 1.93, "density_g_per_cm3": 18.51, "volume_Å3_per_atom": 14.99, "magnetic_order": "none", "formation_energy_with_spin_orbit_eV_per_atom": -0.437, "band_gap_with_spin_orbit_eV": 0.0, "states_at_fermi_level_with_spin_orbit_per_eV_per_atom": 0.75, "dimensions_of_bonding": 3, "is_polar": false, "nearest_neighbours_Å": {"Pt–Al": 2.62, "Pt–Pt": 2.72}, "neighbours": {"Pt1": "10 Pt (8 at 2.72 and 2 at 2.82 Å) and 2 Al at 2.77 Å [cuboctahedron]", "Pt2": "10 Pt at 2.72 to 2.85 Å and 2 Al at 2.75 Å [cuboctahedron]", "Pt3": "2 Al at 2.62 Å and 10 Pt at 2.72 to 2.96 Å [cuboctahedron]", "Al": "10 Pt (4 at 2.62, 4 at 2.75 and 2 at 2.77 Å) and 2 Al at 2.82 Å [cuboctahedron]"}, "lowest_mixture_of_other_formulas": [{"formula": "Pt8Al", "space_group": "I4/mmm", "share_of_atoms": 0.6, "formation_energy_eV_per_atom": -0.34, "structure_is_from": "OQMD"}, {"formula": "Pt3Al", "space_group": "P4/mbm", "share_of_atoms": 0.4, "formation_energy_eV_per_atom": -0.736, "structure_is_from": "the Materials Project"}], "energy_above_that_mixture_meV_per_atom": 42}, "notes_on_the_results": {"notes": ["Another structure of this formula, one built by analogy with a form of Pd₅Al, in space group Pnma, lies 33 meV per atom below the crystal. That structure has a formation energy of −0.490 eV per atom and 14.9 Å³ per atom, and is listed with 24 atoms in its primitive cell. On its own mesh of k-points, that structure's gap is zero in r²SCAN.", "No lower state came from starting with parallel or opposed spins."]}, "run_times": {"relaxation_and_ground_state": ["The learned potential PET-MAD, first guess at the structure, which DFT may not use (6 atoms): 14 s on 4 vCPUs (Intel Xeon).", "Our DFT code, r²SCAN single point, 11 runs (6 atoms): from 8 s (96 k-points, spin-polarised) to 20 s (972 k-points) on 4 vCPUs, summing to 2.4 min.", "Our DFT code, r²SCAN single point (12 atoms, 225 k-points, spin-polarised, light settings): 7 s on 16 vCPUs (Intel Xeon).", "Our DFT code, r²SCAN relaxation, 2 runs (6 atoms): 10 s (450 k-points, 7 steps) and 12 s (972 k-points, 4 steps) on 16 vCPUs (Intel Xeon).", "Our DFT code, r²SCAN single point with band energies (6 atoms, 525 k-points, bands at 614 k-points): 12 s on 16 vCPUs (Intel Xeon).", "Our DFT code, r²SCAN single point with density of states (6 atoms, 200 k-points, 1,600-point k-mesh for the density of states): 6 s on 16 vCPUs (Intel Xeon).", "Our DFT code, r²SCAN+SOC single point with density of states (6 atoms, 200 k-points, 1,600-point k-mesh for the density of states): 31 s on 16 vCPUs (Intel Xeon).", "Together these used 31 vCPU-minutes."]}}